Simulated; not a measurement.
{"series": "Crystals of M(C16H22Si2) (C16H22Si2 is C[Si](C)(c1ccccc1)[Si](C)(C)c1ccccc1)", "what_changes": "the metal M, or the crystal's form", "about": "These values are gathered from the members' own records, and the series may have further members that aren't given here. A pair of members is compared in the methods that have both. The methods disagree on it if two put it in opposite orders, each by more than any stated margin, and it's otherwise too close to tell if one is within that margin. Signs are counted likewise. A percentage is null where the mean size is within the margin. Agreement between methods doesn't show that they're right.", "quantities": [{"quantity": "the static energy of sublimation, in kJ/mol", "methods_and_checks": ["Plane-wave PAW DFT in VASP 6.6.1, at 520 eV, without spin–orbit coupling. rev-vdW-DF2 relaxed the crystal, with its cell and in its starting symmetry unless a mode at Γ proved clearly unstable, and the free molecule. r²SCAN-D4, r²SCAN+rVV10 and, in all but the dearest crystals, PBE0-D4 are single points on those structures. The compound is taken to stay this crystal and to evaporate whole: melting, other crystal forms, the loss of a ligand and decomposition weren't calculated, so a value doesn't show that it can be sublimed. In a check against measurements, rev-vdW-DF2 met our marks for enthalpies and temperatures, but missed our mark for changes between like compounds. They're mostly halides, carbonyls, cyclopentadienyls and β-diketonates, with no amide or alkoxide. Some vibrations, single points and gases' shapes were redone after its first scores. On 69 measured crystals the enthalpy's mean error was 13% in rev-vdW-DF2, 13% in r²SCAN-D4, 19% in r²SCAN+rVV10 and 11% in PBE0-D4, with biases of +8%, +3%, +17% and +3%. Part of that is the measurements', as two of one compound differ by 13% on average, in the 39 that have several. In rev-vdW-DF2 the change between 92 like pairs was off by 14 kJ/mol (81% of its mean size), with the right sign in 40 of the 53 changes of 10 kJ/mol or more. On 29, the kelvins at which a measured pressure is reached were off by 8%, 12%, 8% and 12%, in that order of methods, and the pressures by a mean 1.0, 1.6, 1.0 and 1.7 powers of ten. For the 16 metal-organics, hypothetical packings included, log10 of the calculated pressure over the measured one averaged +1.2, +1.9, +0.1 and +2.4, and 9 M(acac)3's entropies of sublimation were 12 to 20% too high, which r²SCAN+rVV10's high enthalpies offset. Hypothetical packings were off by 24% in 25 enthalpies and 15% in 6 temperatures, in rev-vdW-DF2. The worst temperature, ZrBr4's, was off by -44%."], "members": [{"member": "V(C16H22Si2) in Pnma, COD 4108227", "rev-vdW-DF2": 126.6, "r²SCAN-D4": 113.6, "r²SCAN+rVV10": 130.6, "PBE0-D4": 111.2}, {"member": "Cr(C16H22Si2) in Pnma, COD 4073577", "note": "Free Cr(C16H22Si2) has 1 mode under 15 cm⁻¹ in size. Unless it's only a group's turning, such a mode swings too far in the harmonic model, and each may overstate the pressure two to four times.", "rev-vdW-DF2": 122.2, "r²SCAN-D4": 112.0, "r²SCAN+rVV10": 127.8, "PBE0-D4": 110.2}], "agreement": {"margin": 2.0, "all methods": {"on_each_member's_sign": {"agree": 2, "disagree": 0}, "on_each_pair's_order": {"agree": 0, "disagree": 0, "too_close_to_tell": 1}}, "r²SCAN-D4 against rev-vdW-DF2": {"on_each_member's_sign": {"agree": 2, "disagree": 0}, "on_each_pair's_order": {"agree": 0, "disagree": 0, "too_close_to_tell": 1}, "mean_difference": -11.6, "mean_absolute_difference_as_percent_of_the_mean_size": 9.3, "mean_absolute_difference_in_changes_between_members_as_percent_of_their_mean_size": 63.6}, "r²SCAN+rVV10 against rev-vdW-DF2": {"on_each_member's_sign": {"agree": 2, "disagree": 0}, "on_each_pair's_order": {"agree": 1, "disagree": 0}, "mean_difference": 4.8, "mean_absolute_difference_as_percent_of_the_mean_size": 3.9, "mean_absolute_difference_in_changes_between_members_as_percent_of_their_mean_size": 36.4}, "PBE0-D4 against rev-vdW-DF2": {"on_each_member's_sign": {"agree": 2, "disagree": 0}, "on_each_pair's_order": {"agree": 0, "disagree": 0, "too_close_to_tell": 1}, "mean_difference": -13.7, "mean_absolute_difference_as_percent_of_the_mean_size": 11.0, "mean_absolute_difference_in_changes_between_members_as_percent_of_their_mean_size": 77.3}}}]}